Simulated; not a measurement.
{"formula": "Zn2SnSiAs4", "space_group": "I-4", "property": "spin–orbit splittings at the band edges", "method": {"name": "r²SCAN with spin–orbit coupling", "program": "dft", "known_error": "In our tests on 11 semiconductors with no atom heavier than tellurium, r²SCAN's split-off energies were typically 5% under the measured ones (in Carrier and Wei, arXiv:cond-mat/0403409), while its gaps are usually too narrow, and its spin splittings have had only one test against measurement (Sakano et al., arXiv:1205.3005)."}, "notes": ["The bands, and so the gap, were made self-consistent with spin–orbit coupling, with no atom moved."], "structure": {"cell": {"a": 5.731, "c": 11.359}, "sites": [["Zn", "2a", 0, 0, 0], ["Zn", "2c", 0, 0.5, 0.25], ["Sn", "2b", 0, 0, 0.5], ["Si", "2d", 0, 0.5, 0.75], ["As", "8g", 0.2298, 0.2454, 0.8672]], "relaxed_in": "r²SCAN", "starting_structure": "a calculated one from the Open Quantum Materials Database"}, "values": {"r²SCAN_gap_without_the_coupling_eV": 0.98, "r²SCAN_gap_with_the_coupling_eV": 0.88, "valence_top_at": "Γ", "conduction_bottom_at": "Γ", "valence_split_off_energy_eV": 0.3, "valence_spin_splitting_meV": 0, "valence_spin_splitting_coefficient_α_eV_Å": "under 0.05", "conduction_spin_splitting_meV": 0, "conduction_spin_splitting_coefficient_α_eV_Å": "under 0.05"}, "ground_state": {"method": "r²SCAN", "program": "dft", "energy_above_hull_meV_per_atom": 7, "magnetic_order": "none"}, "notes_on_the_results": {"notes": ["Without the coupling, the valence edge at Γ has three levels within 58 meV. With it, the second pair of levels there lies 39 meV lower than the first, and the third 322 meV lower. That fits one threefold level which the crystal field has split, with a split-off energy of 298 meV, though the levels' orbitals weren't examined.", "Without the coupling, the conduction edge isn't a threefold level that lies clear of the other bands, so it gets no split-off energy.", "Spins at the valence edge: the band's two branches lie within 1 meV of each other. Near Γ they have no splitting that is linear in k, or one with a coefficient under 0.05 eV Å.", "Spins at the conduction edge: the band's two branches lie within 1 meV of each other. Near Γ they have no splitting that is linear in k, or one with a coefficient under 0.05 eV Å.", "The remaining notes are on the crystal's structure and ground state.", "At its size, the gap in r²SCAN is typically 20 to 40% too narrow, by our tests, and can be under half the real one."]}, "run_times": {"this_property": ["r²SCAN+SOC single point with band energies (8 atoms, 75 k-points, with a search for the band edges): 1.8 min on 16 vCPUs (AMD EPYC)."]}}